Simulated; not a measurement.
{"formula": "Bi2Te3", "space_group": "R-3m", "property": "a dopant's or impurity's charge states, levels and formation energy", "of": {"defect": "Se on Te's site", "site": ["Te", "3a", 0, 0, 0]}, "series": ["Guests on Te's site in Bi2Te3 (R-3m)", "Se on Te's site in different crystals"], "results": {"r²SCAN+rVV10": {"method": {"name": "r²SCAN+rVV10 supercell at one k-point, searched from several starting structures in PBEsol, corrected for its size, and set against HSE06's band edges, with the energies of the states that are stable or nearly so from a larger supercell of 95 atoms at four k-points", "program": "VASP 6.6.1 for the supercells and the alignment of the band edges, and our DFT code for the host's permittivities, gap in HSE06 and competing phases, with our own scripts for the search, the relaxations and the size correction", "known_error": "As it's run here, against 16 measured levels of s and p elements on a site (12 in Si or Ge), this method was 0.09 eV off on average, or 7% of the gap (34% at worst), where guessing mid-gap is 31% off. That passed our mark. It gave no value for 2 more. For impurities of all sorts it missed our pass mark in Ge, since it lacked over a fifth of the levels and it often mistook the change from one guest to another: 29 levels were 24% of the gap off on average, and mostly too high. The tests of the method as it's run here weren't blind: the calculation, and our rules for which values count, were refined after results on those cases had been seen, though nothing was fitted to them. Formation energies were checked only for 8 interstitial 3d metals in Si, and were 0.43 eV (16%) from measured ones on average, and mostly too low.", "formation_energies": "They are VASP's, all raised by 0.01 eV, which is our DFT code's difference from it on single points at a charge of 0, each with its own elements. That is because VASP's PAW files here are lighter."}, "values": {"host_band_gap_in_HSE06_eV": 0.84, "stable_charges": [0], "transition_levels": [], "formation_energy_with_fermi_level_at_valence_band_top_eV": {"0": 0.11}, "formation_energy_with_fermi_level_in_mid_gap_eV": 0.11, "growth_for_these_energies": {"favours_the_defect": "most", "chemical_potentials_from_elements_at_0_K_eV": {"Se": -0.82, "Te": -0.45}, "in_equilibrium_with": ["solid Bi₂Te₂Se from the Materials Project"]}}, "bader_charges": {"method": "Bader's partition of r²SCAN+rVV10's density in our DFT code, on VASP's structures and spins, in units of e. They are usually much smaller than formal charges.", "by_the_cell's_charge": {"0": {"guest": -0.86, "atom_that_it_replaces": -0.66, "nearest_neighbours": [{"element": "Bi", "count": 6, "mean_charge": 0.79, "in_the_perfect_crystal": 0.75}]}}}, "second_code": {"method": "Our DFT code repeated the stable states in r²SCAN+rVV10 as single points on VASP's structures and spins, with its own PAW files and its own energies of the elements. It then searched each for a lower electronic state, with the spin free and the atoms held. The structures, the band edges, any change in a larger supercell and any hydrogen-like estimate are taken from the first calculation, so those aren't checked.", "formation_energy_from_the_elements_in_mid_gap": {"VASP_eV": -0.27, "dft_eV": -0.26, "difference_as_percent": 3.0}, "search_by_charge": {"0": "It found no state more than 0.05 eV lower."}}}, "HSE06": {"method": {"name": "HSE06 supercell at one k-point, with the atoms relaxed from where r²SCAN+rVV10 left them after a search in PBEsol, and corrected for its size, with r²SCAN+rVV10's changes of energy in a larger supercell of 95 atoms at four k-points", "program": "Our DFT code, after the semilocal runs in VASP 6.6.1, with our own scripts for the search, the relaxations and the size correction", "known_error": "As it's run here, against 18 measured levels of s and p elements on a site (13 in Si or Ge), this method was 0.08 eV off on average, or 9% of the gap (36% at worst), and mostly too high, where guessing mid-gap is 32% off. That passed our mark. For impurities of all sorts it missed our pass mark in Ge, since it lacked over a fifth of the levels and it often mistook the change from one guest to another: 30 levels were 24% of the gap off on average, and mostly too high. The tests of the method as it's run here weren't blind: the calculation, and our rules for which values count, were refined after results on those cases had been seen, though nothing was fitted to them."}, "values": {"host_band_gap_eV": 0.86, "stable_charges": [0], "transition_levels": []}}, "DD-RSH-CAM": {"method": {"name": "DD-RSH-CAM supercell at one k-point, with the atoms relaxed from where r²SCAN+rVV10 left them after a search in PBEsol, and corrected for its size, with r²SCAN+rVV10's changes of energy in a larger supercell of 95 atoms at four k-points", "program": "Our DFT code, after the semilocal runs in VASP 6.6.1, with our own scripts for the search, the relaxations and the size correction", "known_error": "As it's run here, against 16 measured levels of s and p elements on a site (13 in Si or Ge), this method was 0.10 eV off on average, or 10% of the gap (42% at worst), and mostly too high, where guessing mid-gap is 31% off. That passed our mark. It gave no value for 2 more. For impurities of all sorts it missed our pass mark in Ge, since it lacked over a fifth of the levels and it often mistook the change from one guest to another: 30 levels were 23% of the gap off on average, and mostly too high. The tests of the method as it's run here weren't blind: the calculation, and our rules for which values count, were refined after results on those cases had been seen, though nothing was fitted to them."}, "values": {"host_band_gap_eV": 0.7, "stable_charges": [0], "transition_levels": []}}}, "formation_energy_from_the_elements_in_mid_gap": {"about": "The guest comes from its element at 0 K, and any atom that it replaces returns to its own, so no compound limits their chemical potentials. The Fermi level is in the middle of HSE06's gap, and each method has its own lowest charge there. The elements have r²SCAN's structures and magnetic orders in each method, but for weak moments and moves worth under 0.05 eV, and any change that r²SCAN found in a larger supercell is added in each. Unless it's noted otherwise, the r²SCAN and rev-vdW-DF2 values are VASP's, shifted by our DFT code's difference from it on single points in r²SCAN. The HSE06 value comes from the same code and supercells as its levels, with no dispersion forces. The rev-vdW-DF2 value comes from single points in VASP on r²SCAN's structures and spins, at each charge within 0.5 eV of the lowest in r²SCAN. HSE06's and rev-vdW-DF2's formation energies haven't been checked against measurements.", "r²SCAN+rVV10": {"program": "VASP, shifted towards our DFT code", "charge": 0, "energy_eV": -0.26}, "HSE06": {"program": "our DFT code", "charge": 0, "energy_eV": -0.21, "by_charge_with_fermi_level_at_valence_band_top_eV": {"0": -0.21}}, "rev-vdW-DF2": {"program": "VASP, shifted towards our DFT code", "charge": 0, "energy_eV": -0.24}, "agreement": {"on_the_sign": "they agree", "spread_eV": 0.05, "spread_as_percent_of_the_mean_size": 21}}, "explaining_quantities": {"about": "These are for the first supercell, and the charges that came out stable, except those whose energy is only an estimate. Each functional relaxes from the last one's structure, and stops once it's predicted to gain under 8 meV more (16 in r²SCAN, after its first step), so distances may be a few hundredths of an Å off its own minimum, or still the last one's. One k-point can split bonds that should be equal, by as much as 6% for a soft centre in a narrow gap, and so a splitting of that size doesn't show a real distortion. A guest's move off its site may be false too. Orbitals are Kohn–Sham ones at the supercell's one k-point, which misses the band edges, and count from that functional's own valence-band top with no correction for the cell's charge, so they aren't transition levels. The nearest atoms needn't all be bonded.", "host_band_edges_on_r²SCAN+rVV10's_structure_with_the_mean_potentials_aligned": {"r²SCAN+rVV10": {"valence_band_top_eV": 0.0, "conduction_band_bottom_eV": 0.66}, "HSE06": {"valence_band_top_eV": -0.18, "conduction_band_bottom_eV": 0.66}}, "host_static_permittivity_in_r²SCAN_principal_values": [23.5, 102.9, 102.9], "r²SCAN+rVV10": {"moments_and_shares": "within VASP's atomic spheres", "nearest_atoms_of_the_replaced_atom_Å": {"Bi": [3.25, 3.25, 3.27, 3.27, 3.28, 3.28]}, "by_charge": {"0": {"no_atom_moved_in_this_functional": true, "nearest_atoms_Å": {"Bi": [3.15, 3.18, 3.18, 3.18, 3.19, 3.2]}, "guest_off_its_site_Å": 0.01, "largest_move_of_a_host_atom_Å": 0.1, "the_cell's_moment_μB": 0, "highest_filled_orbital": {"eV": -0.33, "percent_on_the_guest": 1}, "lowest_empty_orbital": {"eV": 1.12, "percent_on_the_guest": 2}}}}, "HSE06": {"moments_and_shares": "Hirshfeld's and Voronoi's, in our DFT code", "nearest_atoms_of_the_replaced_atom_Å": {"Bi": [3.25, 3.25, 3.27, 3.27, 3.27, 3.27]}, "by_charge": {"0": {"no_atom_moved_in_this_functional": true, "nearest_atoms_Å": {"Bi": [3.15, 3.17, 3.17, 3.18, 3.18, 3.2]}, "guest_off_its_site_Å": 0.01, "largest_move_of_a_host_atom_Å": 0.1, "the_cell's_moment_μB": 0, "highest_filled_orbital": {"eV": -0.32, "percent_on_the_guest": 1}, "lowest_empty_orbital": {"eV": 1.41, "percent_on_the_guest": 2}}}}, "DD-RSH-CAM": {"moments_and_shares": "Hirshfeld's and Voronoi's, in our DFT code", "nearest_atoms_of_the_replaced_atom_Å": {"Bi": [3.25, 3.25, 3.27, 3.27, 3.28, 3.28]}, "by_charge": {"0": {"no_atom_moved_in_this_functional": true, "nearest_atoms_Å": {"Bi": [3.15, 3.18, 3.18, 3.18, 3.19, 3.2]}, "guest_off_its_site_Å": 0.01, "largest_move_of_a_host_atom_Å": 0.1, "the_cell's_moment_μB": 0, "highest_filled_orbital": {"eV": -0.35, "percent_on_the_guest": 1}, "lowest_empty_orbital": {"eV": 1.23, "percent_on_the_guest": 3}}}}}, "structure": {"host": {"relaxed_in": "r²SCAN+rVV10", "relaxed_by": "our DFT code", "cell": {"a": 4.395, "c": 31.38}, "sites": [["Bi", "6c", 0, 0, 0.3984], ["Te", "3a", 0, 0, 0], ["Te", "6c", 0, 0, 0.2137]], "starting_structure": "a measured one from the Crystallography Open Database"}, "defect_in_r²SCAN+rVV10": {"supercell_vectors_Å": [[-10.987, 3.806, 0.0], [-2.197, 6.344, -10.46], [-2.197, -8.881, -10.46]], "the_16_nearest_atoms_from_the_guest_by_charge_Å": {"0": [["Bi", -0.02, 2.45, 1.98], ["Bi", 2.14, 1.25, -1.99], ["Bi", 2.13, -1.26, 1.99], ["Bi", -2.14, 1.25, -1.99], ["Bi", 0.0, -2.48, -2.0], ["Bi", -2.16, -1.27, 1.99], ["Te", 2.19, 3.8, 0.0], ["Te", 4.39, 0.0, 0.01], ["Te", -2.2, 3.8, 0.0], ["Te", -4.4, -0.02, 0.0], ["Te", 2.19, -3.82, 0.0], ["Te", -2.2, -3.82, -0.01], ["Te", 2.15, 1.21, 3.79], ["Te", -2.16, -1.23, -3.79], ["Te", -2.22, 1.21, 3.77], ["Te", 2.22, -1.23, -3.77]]}}}, "notes": {"on all the methods": ["Charges from +2 to −2 were calculated, in a supercell of 50 atoms whose images lie 11.6 Å apart. There, at one mean-value k-point, away from Γ, VASP relaxed 49 defect structures with PBEsol, and then, with r²SCAN+rVV10, the best at each charge that the defect held. A relaxation stops, often at its first step in the second functional, once it is predicted to gain under 4 meV more in the first or 8 meV in the second (16 after its first step), and that gain is counted. One that runs out of steps may have up to 50 meV left. The size correction (after Kumagai and Oba) uses a static permittivity of 23 to 103 by axis. Of the structures in PBEsol, 4 began from random distortions on the reported site, at a charge of 0. Where PBEsol left other forms near the best there, the lowest few were relaxed in r²SCAN+rVV10 too. That stage found no clearly lower state that is counted. Each of two sites of Te had its own search through the charges. The numbers here are for the site Te1, on which the defect costs least in r²SCAN+rVV10, to within 0.1 eV, in mid-gap.", "The levels on the other site are only for information, and are from r²SCAN+rVV10's energies in the first supercell, counted from HSE06's valence-band top. On Te2 it costs 0.09 eV more in mid-gap, and has no level in the gap.", "An electron that might trap itself beside it wasn't sought.", "Only the nearest neighbours are listed, so longer bonds may be left out.", "An element's sites are numbered in the order in which the structure lists them.", "Every value leaves out spin–orbit coupling, which in r²SCAN+rVV10 narrows the host's gap by 0.60 eV (88%).", "The host was relaxed with its symmetry kept. On a coarser k-mesh that both codes took, VASP's gap with the supercell's PAW files differs from our DFT code's in HSE06 by −0.060 eV (−7.1%), and in DD-RSH-CAM by −0.023 eV (−3.4%). The conduction-band bottom is set by our DFT code's gap, so depths below it from VASP's cells would change by as much against VASP's own.", "DD-RSH-CAM's share of exact exchange comes from the electronic permittivity in r²SCAN, and wasn't made self-consistent. Fitted to the screening in the random-phase approximation on r²SCAN's bands, its inverse range is 1.16 Å⁻¹.", "Spin–orbit coupling closes the host's gap in r²SCAN, or nearly does, and may invert its bands, so that gap's change may understate how far the edges move.", "The search can still miss a lower structure. In 91 settled defects of a random sample, twelve further random starting structures at each charge that they held lowered the least energy at some Fermi level by over 0.1 eV in 11, in r²SCAN's first supercell. The median of those falls was 0.4 eV (17% of the gap), and the largest 1.9 eV. Counting unstable charges too, 27 of 424 states fell by over 0.1 eV. This record's values include no such further random structures.", "To scale any error here, 0.1 eV is 12% of this crystal's gap in HSE06. The tests and other runs of ours that the methods' notes cite mostly used earlier builds of the programs."], "on r²SCAN+rVV10": ["Aligned by the mean electrostatic potential, HSE06's valence-band top lies 0.18 eV below r²SCAN+rVV10's, and its conduction-band bottom level with r²SCAN+rVV10's, whose gap is 0.66 eV with the supercell's settings. Unless it is said below, a deep level stays put while those edges move, so its depth changes by that edge's shift.", "With r²SCAN+rVV10, VASP also relaxed the states that are stable or nearly so in a larger supercell, of 95 atoms whose images lie 15.2 Å apart, and corrected them likewise. That changed their energies by −0.08 eV at 0. In that cell they and the perfect crystal were last relaxed with four k-points in place of one, which by itself changed their energies by up to 0.05 eV. The results include those changes, while the structures are the first cell's. Any other charge takes the change of the nearest one that was repeated. Counting from the valence-band top, the first cell alone gave no level in the gap.", "The defect is neutral at every Fermi level, with no level in the gap. No negative state was found to be stable in the gap (though the crossing (0/−2) lies only 0.41 eV inside the conduction band).", "At a charge of 0, it has 6 Bi at 3.15 to 3.20 Å, where Te had 6 Bi at 3.26 Å.", "With the Fermi level at the valence-band top, the formation energy is 1.75 eV at a charge of +2. By these runs that charge is never stable, and in a larger cell the defect may not keep it.", "At a charge of −2, where it isn't stable, the last carriers may be the band's own, which only so small a cell holds near the defect.", "The chemical potentials rest on energies at 0 K in r²SCAN+rVV10, by our DFT code, of the elements, the host and any competing phases, each relaxed within its symmetry and searched for lower magnetic states in small cells. Those phases were picked from lists of known and predicted crystals by earlier calculations and learned potentials' estimates, so one may have been missed. Unmeasured cells that seem to be only the host with a little of the guest weren't counted.", "The formation energy depends only on the difference between the two chemical potentials, and other pairs may give the same."], "on HSE06": ["Our DFT code then relaxed the perfect cell and three of the defect's structures in HSE06, on the same lattice but without dispersion forces. The perfect cell's atoms moved by up to 0.03 Å, which gained 0.03 eV, and the defect's structures were given the same moves beforehand. The valence-band top and the gap of 0.86 eV are HSE06's by our DFT code for the crystal's own cell, whose atoms were relaxed likewise, but on a k-mesh and with its symmetry kept. That widened the gap by 0.02 eV.", "At each structure's end our DFT code searched for a lower electronic state, with the net spin free. The atoms were held in that search, so it can miss a state that is lower only once they have moved. For the states that count it found none more than 0.03 eV lower.", "With r²SCAN+rVV10, VASP also relaxed the states that are stable or nearly so in a larger supercell, of 95 atoms whose images lie 15.2 Å apart, and corrected them likewise. That changed their energies by −0.08 eV at 0. In that cell they and the perfect crystal were last relaxed with four k-points in place of one, which by itself changed their energies by up to 0.05 eV. HSE06 wasn't run in that cell, and its energies at those charges are given the same changes. Any other charge takes the change of the nearest one that was repeated.", "The defect is neutral at every Fermi level, with no level found in the gap. No positive state was found to be stable in the gap. No negative state was found to be stable in the gap (though the crossing (0/−2) lies only 0.41 eV inside the conduction band).", "Counting from the valence-band top, the study from r²SCAN+rVV10's energies, in HSE06's gap of 0.84 eV on r²SCAN's structure, has no level in the gap.", "At a charge of 0, it has 6 Bi at 3.15 to 3.20 Å, where Te had 6 Bi at 3.25 Å.", "The defect's own relaxation in HSE06 gained 0.02 eV at +2, 0.00 eV at 0 and 0.02 eV at −2."], "on DD-RSH-CAM": ["Our DFT code then relaxed the perfect cell and three of the defect's structures in DD-RSH-CAM, on the same lattice but without dispersion forces. The perfect cell's atoms hardly moved. The valence-band top and the gap of 0.70 eV are DD-RSH-CAM's by our DFT code for the crystal's own cell, whose atoms were relaxed likewise, but on a k-mesh and with its symmetry kept. That hardly changed the gap. DD-RSH-CAM's share of exact exchange falls from 100% at short range to 4% at long range, which is the inverse of the crystal's electronic permittivity, and is half way between at 0.4 Å.", "At each structure's end our DFT code searched for a lower electronic state, with the net spin free. The atoms were held in that search, so it can miss a state that is lower only once they have moved. For the states that count it found none more than 0.03 eV lower.", "With r²SCAN+rVV10, VASP also relaxed the states that are stable or nearly so in a larger supercell, of 95 atoms whose images lie 15.2 Å apart, and corrected them likewise. That changed their energies by −0.08 eV at 0. In that cell they and the perfect crystal were last relaxed with four k-points in place of one, which by itself changed their energies by up to 0.05 eV. DD-RSH-CAM wasn't run in that cell, and its energies at those charges are given the same changes. Any other charge takes the change of the nearest one that was repeated.", "The defect is neutral at every Fermi level, with no level found in the gap. No positive state was found to be stable in the gap. No negative state was found to be stable in the gap (though the crossing (0/−2) lies only 0.40 eV inside the conduction band).", "Counting from the valence-band top, the study from r²SCAN+rVV10's energies, in HSE06's gap of 0.8 eV, has no level in the gap.", "At a charge of 0, it has 6 Bi at 3.15 to 3.20 Å, where Te had 6 Bi at 3.26 Å.", "The defect's own relaxation in DD-RSH-CAM gained 0.01 eV at +2, 0.00 eV at 0 and 0.01 eV at −2."]}, "run_times": ["HSE06 single point, with a search for lower states, in our DFT code (50 atoms): 195 s on 8 vCPUs (AMD EPYC).", "HSE06 relaxation, with a search for lower states, in our DFT code (50 atoms): 16 s on one H200.", "HSE06 band edges of the host in our DFT code, 2 runs (5 atoms): 8 to 13 s each on 16 vCPUs (AMD EPYC, Intel Xeon).", "HSE06 relaxation of the host's own cell in our DFT code (5 atoms): 56 s on 8 vCPUs (Intel Xeon).", "HSE06 relaxation, with a search for lower states, in our DFT code, 3 runs (50 atoms): 209 to 507 s each on 8 vCPUs (AMD EPYC, Intel Xeon).", "DD-RSH-CAM single point, with a search for lower states, in our DFT code (50 atoms): 228 s on 8 vCPUs (AMD EPYC).", "DD-RSH-CAM relaxation, with a search for lower states, in our DFT code, 4 runs (50 atoms): 136 to 838 s each on 8 vCPUs (AMD EPYC, Intel Xeon).", "DD-RSH-CAM band edges of the host in our DFT code (5 atoms): 8 s on 16 vCPUs (AMD EPYC).", "DD-RSH-CAM relaxation of the host's own cell in our DFT code (5 atoms): 15 s on 8 vCPUs (AMD EPYC).", "HSE06 single point of a reference in our DFT code, 2 runs (3 atoms): 17 to 22 s each on 8 vCPUs (AMD EPYC).", "r²SCAN+rVV10 single point, with a search for lower states, in our DFT code, 2 runs (50 atoms): 84 to 95 s each on 8 vCPUs (AMD EPYC).", "r²SCAN+rVV10 single point of a reference in our DFT code, 2 runs (3 atoms): 3 to 18 s each on 8 vCPUs (AMD EPYC, Intel Xeon)."]}